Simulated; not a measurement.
{"formula": "C16H12Cu2HgI4N2S", "space_group": "C2/c", "property": "relaxed structure and formation energy", "method": {"name": "r²SCAN+rVV10", "program": "dft", "known_error": "On molecular and organic crystals with hydrogen in our tests, none with a Hubbard U, it put 14 formation energies 0.1 eV per atom below their measured enthalpies, and made volumes 5% too small, on average. Its competing phases and elements may have used any of our builds. Put on one zero, their energies agreed within 0.13 meV per atom in nine of ten, but about one magnetic run in fifty ended in another state."}, "notes": ["A learned potential took the relaxation's first steps, and DFT finished it. No distortion of lower symmetry was looked for, except any that an order of spins or orbitals brings, so the crystal may be unstable against one.", "The values with spin–orbit coupling rest on a further run, with no atom moved. All the others leave it out.", "The hull is built from a list of measured and predicted phases of these elements, in the same method. Most of those were relaxed by a learned potential and then loosely by DFT, which in a few left the potential's cell as it was.", "In our tests the cohesive energies of 22 transition metals missed by 0.4 eV per atom on average, and a compound carries its elements' errors in proportion.", "The formation energy leaves out zero-point energy, which matters with so much hydrogen.", "An organic compound can lie far above the hull and still keep, since its bonds change only over high barriers.", "The groups are judged by their atoms' distances, and leave out bonds to metals.", "A label such as H1 counts that element's sites, in the structure's order.", "Our list of phases has no other structure of this formula, so none was compared.", "r²SCAN binds monovalent Cu in halides too weakly against divalent Cu and the metal, by 0.3 to 0.5 eV for each Cu atom in our tests against measurement. So it makes the real CuCl, CuBr and CuI unstable, and halides with less Cu too stable.", "r²SCAN+rVV10 puts Cu's and Ag's filled d levels too high, so such a compound's gap is typically 0.6 to 1.1 eV too narrow, and can close."], "values": {"formation_energy_eV_per_atom": -0.021, "energy_above_hull_meV_per_atom": 214, "cohesive_energy_eV_per_atom": 4.73, "band_gap_eV": 1.51, "gap_is_direct": false, "least_direct_gap_eV": 1.53, "density_g_per_cm3": 3.31, "volume_Å3_per_atom": 14.54, "magnetic_order": "none", "formation_energy_with_spin_orbit_eV_per_atom": -0.02, "band_gap_with_spin_orbit_eV": 1.51, "least_direct_gap_with_spin_orbit_eV": 1.51, "covalent_groups_of_non_metals_per_formula_unit": {"C16H12N2S": 1}, "dimensions_of_bonding": 3, "is_polar": false, "nearest_neighbours_Å": {"H–C": 1.08, "N–C": 1.16, "C–C": 1.38, "C–S": 1.84, "N–Cu": 1.89, "Cu–I": 2.63, "Hg–I": 2.83}, "neighbours": {"N": "1 C at 1.16 Å and 1 Cu at 1.89 Å (C–N–Cu 172°)", "H1, H2, H3, H4, H5 and H6": "1 C at 1.08 to 1.09 Å", "Cu": "1 N at 1.89 Å, 1 S at 2.24 Å (N–Cu–S 119°) and 2 I at 2.63 Å [CuNSI₂ tetrahedron, angles 103 to 119°]", "Hg": "4 I (2 at 2.83 and 2 at 2.87 Å) [HgI₄, with angles of 97, 102, 109 and 128°]", "C1, C3, C7 and C8": "1 H at 1.08 Å and 2 C at 1.38 to 1.40 Å (C–C–C 119 to 121°)", "C2": "2 H at 1.09 Å (110° apart), 1 C at 1.49 Å and 1 S at 1.84 Å (C–C–S 113°)", "C4 and C5": "3 C at 1.40 to 1.49 Å", "C6": "1 N at 1.16 Å and 1 C at 1.41 Å (N–C–C 178°)", "S": "2 C at 1.84 Å (95° apart) and 2 Cu at 2.24 Å", "I1 and I2": "1 Cu at 2.63 Å and 1 Hg at 2.83 to 2.87 Å (Cu–I–Hg 95 to 115°)"}, "shortest_distances_of_other_pairs_Å": {"Cu–Cu": 3.83}, "lowest_mixture_of_other_formulas": [{"formula": "C", "share_of_atoms": 0.395}, {"formula": "NH4I", "space_group": "P4/nmm", "share_of_atoms": 0.316, "formation_energy_eV_per_atom": -0.499, "structure_is_from": "the Materials Project"}, {"formula": "CH4", "space_group": "I-43m", "share_of_atoms": 0.132, "formation_energy_eV_per_atom": -0.258, "structure_is_from": "the Materials Project"}, {"formula": "HgI2", "space_group": "Cmc2_1", "share_of_atoms": 0.079, "formation_energy_eV_per_atom": -0.332, "structure_is_from": "the Materials Project"}, {"formula": "Cu3S2", "space_group": "P-42_1m", "share_of_atoms": 0.066, "formation_energy_eV_per_atom": -0.267, "structure_is_by_analogy": true}, {"formula": "Cu", "share_of_atoms": 0.013}], "energy_above_that_mixture_meV_per_atom": 214}, "structure": {"cell": {"a": 9.789, "b": 14.061, "c": 16.13, "beta": 95.59}, "sites": [["N", "8f", 0.23, 0.2276, 0.3105], ["H", "8f", 0.0619, 0.1817, 0.0915], ["H", "8f", 0.0763, 0.0022, 0.8437], ["H", "8f", 0.1, 0.0125, 0.1958], ["H", "8f", 0.1374, 0.1127, 0.963], ["H", "8f", 0.1412, 0.3791, 0.5033], ["H", "8f", 0.2178, 0.4419, 0.3727], ["Cu", "8f", 0.1948, 0.2088, 0.7774], ["Hg", "4e", 0, 0.5392, 0.25], ["C", "8f", 0.0128, 0.1539, 0.4563], ["C", "8f", 0.023, 0.0375, 0.6681], ["C", "8f", 0.0288, 0.1161, 0.9711], ["C", "8f", 0.0676, 0.0811, 0.5909], ["C", "8f", 0.1528, 0.1552, 0.4447], ["C", "8f", 0.1953, 0.1938, 0.3704], ["C", "8f", 0.207, 0.0844, 0.5791], ["C", "8f", 0.2507, 0.1198, 0.5062], ["S", "4e", 0, 0.8742, 0.25], ["I", "8f", 0.1248, 0.3434, 0.8783], ["I", "8f", 0.1297, 0.4104, 0.1445]], "relaxed_in": "r²SCAN+rVV10", "before_relaxation": {"source": "a measured one from the Crystallography Open Database", "space_group": "C2/c", "cell": {"a": 9.856, "b": 14.144, "c": 16.258, "beta": 94.88}, "sites": [["N", "8f", 0.2255, 0.2307, 0.3144], ["H", "8f", 0.0535, 0.1839, 0.0786], ["H", "8f", 0.0633, 0.0015, 0.844], ["H", "8f", 0.093, 0.0105, 0.1897], ["H", "8f", 0.1222, 0.1172, 0.9583], ["H", "8f", 0.1604, 0.3827, 0.5044], ["H", "8f", 0.2317, 0.4423, 0.3817], ["Cu", "8f", 0.2, 0.2056, 0.7779], ["Hg", "4e", 0, 0.5404, 0.25], ["C", "8f", 0.0118, 0.157, 0.4609], ["C", "8f", 0.0232, 0.036, 0.669], ["C", "8f", 0.0283, 0.1181, 0.9675], ["C", "8f", 0.0661, 0.0802, 0.5916], ["C", "8f", 0.1483, 0.1564, 0.4472], ["C", "8f", 0.1908, 0.1966, 0.3722], ["C", "8f", 0.2029, 0.082, 0.5775], ["C", "8f", 0.2459, 0.1182, 0.5055], ["S", "4e", 0, 0.8776, 0.25], ["I", "8f", 0.1273, 0.3448, 0.8727], ["I", "8f", 0.1293, 0.4152, 0.1466]]}}, "measured": ["Measured at 173 K: a = 9.856 Å, b = 14.144 Å, c = 16.258 Å and β = 94.88° (Lee et al., Crystal Growth & Design, 2015; COD 4516455). The relaxed volume is 2.1% smaller. In the measured cell, the relaxed fractional coordinates put every atom but H within 0.10 Å of its measured place, and every H within 0.23 Å. A measured place of H is often rough, above all where it was found with X-rays, which hardly see H and put it too near the atom that it is bonded to."], "notes_on_the_results": {"notes": ["Through its 1 N, 1 S and 2 I, Cu shares corners with 1 Cu (Cu–S–Cu 117°) and 2 Hg. Through its 4 I, Hg shares corners with 4 Cu. That count leaves out C.", "The formation energy is relative to N₂ molecules, H₂ molecules, fcc Cu, solid Hg, graphite, orthorhombic S₈ and solid I₂.", "No moments survive from a start with parallel spins.", "The band gap is indirect, from the zone-boundary point k = (0.5, 0.5, −0.5) to Γ. The least direct gap lies at Γ. Here k is in the reciprocal axes of the conventional cell."]}, "run_times": {"relaxation_and_ground_state": ["The learned potential PET-MAD, first guess at the structure, which DFT may not use (76 atoms): 33 s on 4 vCPUs (AMD EPYC).", "r²SCAN+rVV10 single point, 3 runs (76 atoms): from 30 s (9 k-points) to 34 s (12 k-points, spin-polarised) on 16 vCPUs, summing to 96 s.", "r²SCAN+rVV10 relaxation (76 atoms, 12 k-points, 9 steps): 44 s on 16 vCPUs (AMD EPYC).", "r²SCAN+rVV10 single point with band energies, 2 runs (76 atoms, 12 k-points): 27 s (bands at 29 k-points) and 30 s (bands at 22 k-points) on 16 vCPUs (AMD EPYC).", "r²SCAN+rVV10+SOC single point with band energies (76 atoms, 9 k-points, bands at 11 k-points): 49 s on 16 vCPUs (AMD EPYC).", "Together these used 68 vCPU-minutes."]}}